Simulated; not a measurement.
{"material": "ZnO with Sr on 25% of the cation sites, stress-free", "wanted": "its permittivity, stiffness and piezoelectric constants", "series": ["ZnO with 12 X on cation sites, in a cell of 48 formula units, stress-free: the element X changes", "ZnO with n Sr on cation sites, in a cell of 48 formula units, stress-free: the number n changes"], "method": "Plane-wave PAW DFT in our DFT code, at 0 K, in a neutral periodic cell of 48 formula units, Zn36Sr12O48, with a smooth cutoff centred at 570 eV (510 in HSE06). Structures were searched with the learned potential PET-MAD, and relaxed on the forces of r²SCAN+rVV10. The cations are in one fixed quasi-random arrangement. The cell's a and c are relaxed, and it keeps its hexagonal shape. Values in r²SCAN, PBEsol, LDA and HSE06 are each relaxed again in that functional, on its own lattice. Gaps are between the last filled and the first empty level on four k-points that include Γ, after a search for lower electronic states. Optical permittivities and Born charges are by perturbation theory, on k-points that our DFT code refines. The ions' harmonic response, the stiffness and the Berry phases are by finite differences on a shifted 2×2×2 k-mesh, and in HSE06 on those four points.", "definitions": "Permittivities are relative and at fixed strain, stiffnesses are at fixed field, and piezoelectric constants are the proper ones. All are those of one domain, with no part from moving walls, hopping defects or a change of phase. Axis 3 is c, from a cation to the anion that it bonds along c, and the tensors are averaged about it. d33f = e33/C33 and e31f = e31 − e33·C13/C33 are a clamped film's, kt² = e33²/(e33² + ε₀·ε33·C33), and the sound speed is the longitudinal one at open circuit. The effective polar frequency is that at which one vibration with all the Born charges' strength would give the ions' part of the permittivity. The shifts are means along axis 3, for a field or a strain along it, and linearity is tested only there. Coordinations are Hoppe's effective ones.", "known_errors": ["Mean errors of r²SCAN+rVV10 against measurements at room temperature, with marks that were set beforehand: undoped wurtzites' stiffness, 5% on 15 values (mark 10%); undoped wurtzites' piezoelectric constants, 17% on 6 values (mark 20%); undoped wurtzites' static permittivity, 8% on 5 values (mark 15%); d33 in wurtzite alloys other than AlScN, 57% on 4 values (mark 30%), which misses; their gain in d33, 37% on 6 changes with doping (mark 50%); wurtzites' optical permittivity, 12% on 11 values (mark 10%) and 37% on 5 changes with doping (mark 50%), which misses.", "For ZnO and its alloys alone, the sizes were off by these amounts: static permittivity +12 to +18% (2 values); constants e +9 to +43% (3 values); constants d +71 to +122% (2 values); stiffness −19 to +14% (5 values); optical permittivity +13 to +20% (7 values).", "Most alloys' measured values are films' or resonators', and laboratories differ by up to about half, so that error may not all be the method's. Strained films, GaN's piezoelectric constants and hosts other than AlN, GaN and ZnO weren't checked against measurements.", "Against denser k-meshes, in three alloys, the semilocal permittivities, stiffnesses and e33 moved by 0.2% at most, and the shears' e by under 2%.", "In 8 polar cells VASP, along our DFT code's patterns of shifts, differed on average by 12.6% in the ions' part of ε33, 1.2% in e33 and 0.3% in C33.", "In 12 nitride alloys, the standard deviation between two or three quasi-random arrangements was 0 to 8% in e33, 1 to 12% in d33f and 0 to 5% in ε33."], "doubts": ["Some of these results are doubtful; see the notes after them."], "phases": {"wurtzite": {"static_permittivity_33": {"r²SCAN+rVV10": 10.99, "r²SCAN": 11.12, "PBEsol": 11.83, "LDA": 11.22, "HSE06": 10.62}, "static_permittivity_11": {"r²SCAN+rVV10": 9.71, "r²SCAN": 9.65, "PBEsol": 10.26, "LDA": 9.88, "HSE06": 8.94}, "optical_permittivity_33": {"r²SCAN+rVV10": 4.07, "r²SCAN": 4.03, "PBEsol": 4.58, "LDA": 4.51, "HSE06": 3.61}, "optical_permittivity_11": {"r²SCAN+rVV10": 4.05, "r²SCAN": 4.01, "PBEsol": 4.54, "LDA": 4.48, "HSE06": 3.59}, "e33_C_per_m2": {"r²SCAN+rVV10": 1.37, "r²SCAN": 1.36, "PBEsol": 1.4, "LDA": 1.43, "HSE06": 1.31}, "e31_C_per_m2": {"r²SCAN+rVV10": -0.78, "r²SCAN": -0.73, "PBEsol": -0.7, "LDA": -0.78, "HSE06": -0.63}, "e15_C_per_m2": {"r²SCAN+rVV10": -0.62, "r²SCAN": -0.56, "PBEsol": -0.53, "LDA": -0.59, "HSE06": -0.47}, "d33_pm_per_V": {"r²SCAN+rVV10": 23.9, "r²SCAN": 23.8, "PBEsol": 25.5, "LDA": 24.5, "HSE06": 20.6}, "d31_pm_per_V": {"r²SCAN+rVV10": -12.7, "r²SCAN": -12.2, "PBEsol": -12.7, "LDA": -12.7, "HSE06": -10.0}, "d15_pm_per_V": {"r²SCAN+rVV10": -25.3, "r²SCAN": -21.6, "PBEsol": -20.8, "LDA": -22.9, "HSE06": -15.1}, "d33f_pm_per_V": {"r²SCAN+rVV10": 9.4, "r²SCAN": 9.45, "PBEsol": 10.17, "LDA": 9.52, "HSE06": 8.96}, "e31f_C_per_m2": {"r²SCAN+rVV10": -1.56, "r²SCAN": -1.53, "PBEsol": -1.55, "LDA": -1.62, "HSE06": -1.39}, "thickness_coupling_kt2_percent": {"r²SCAN+rVV10": 11.7, "r²SCAN": 11.5, "PBEsol": 12.0, "LDA": 12.0, "HSE06": 11.1}, "C33_GPa": {"r²SCAN+rVV10": 145, "r²SCAN": 144, "PBEsol": 138, "LDA": 150, "HSE06": 147}, "C11_GPa": {"r²SCAN+rVV10": 131, "r²SCAN": 137, "PBEsol": 137, "LDA": 141, "HSE06": 149}, "C12_GPa": {"r²SCAN+rVV10": 86, "r²SCAN": 87, "PBEsol": 87, "LDA": 91, "HSE06": 90}, "C13_GPa": {"r²SCAN+rVV10": 83, "r²SCAN": 85, "PBEsol": 84, "LDA": 88, "HSE06": 85}, "C44_GPa": {"r²SCAN+rVV10": 24, "r²SCAN": 26, "PBEsol": 26, "LDA": 26, "HSE06": 31}, "sound_speed_along_c_km_per_s": {"r²SCAN+rVV10": 5.51, "r²SCAN": 5.52, "PBEsol": 5.4, "LDA": 5.52, "HSE06": 5.59}, "gap_eV": {"r²SCAN+rVV10": 1.74, "r²SCAN": 1.78, "PBEsol": 1.29, "LDA": 1.36, "HSE06": 2.98}, "lattice_constants_A": {"r²SCAN+rVV10": [3.394, 5.352], "r²SCAN": [3.41, 5.371], "PBEsol": [3.401, 5.361], "LDA": [3.354, 5.294], "HSE06": [3.426, 5.387]}, "what_explains_them_in_r²SCAN+rVV10": {"c_over_a": 1.577, "mean_u": 0.3868, "least_and_most_buckling_of_a_column_A": [0.15, 0.76], "volume_per_cation_site_A3": 26.7, "density_g_per_cm3": 5.407, "by_element": {"Zn": {"coordination": 4.0, "bond_A": 1.984, "bader_charge_e": 1.26, "born_charge_11_33_e": [2.05, 2.07], "shift_against_O_pm_per_MV_per_cm": 0.38, "shift_against_O_pm_per_percent_of_strain": 1.07}, "Sr": {"coordination": 4.2, "bond_A": 2.384, "bader_charge_e": 1.55, "born_charge_11_33_e": [2.38, 2.47], "shift_against_O_pm_per_MV_per_cm": 0.7, "shift_against_O_pm_per_percent_of_strain": 2.47}, "O": {"coordination": 3.4, "bond_A": 2.009, "bader_charge_e": -1.33, "born_charge_11_33_e": [-2.13, -2.17]}}, "largest_shear_stress_that_the_held_shape_leaves_GPa": 0.9, "effective_polar_frequency_11_33_per_cm": [338, 311], "ions'_part_of_the_permittivity_33": {"linear": 6.91, "between fields of ±1 MV/cm": 6.92}, "with_the_ions_clamped": {"e33_C_per_m2": -0.55, "C33_GPa": 248}, "ions'_part_of_e33_C_per_m2": {"linear": 1.92, "between strains of ±0.5%": 1.92}}}}, "changes": {"from": "ZnO, stress-free", "the wurtzite phase's static permittivity along c": {"r²SCAN+rVV10": 1.47, "r²SCAN": 1.47, "PBEsol": 0.97, "LDA": 1.11, "HSE06": 1.58, "methods_agree_on_the_sign": "yes"}, "the wurtzite phase's e33, in C/m²": {"r²SCAN+rVV10": 0.04, "r²SCAN": 0.1, "PBEsol": 0.15, "LDA": 0.11, "HSE06": 0.15, "methods_agree_on_the_sign": "yes"}, "the wurtzite phase's d33 with its plane clamped, in pm/V": {"r²SCAN+rVV10": 3.45, "r²SCAN": 3.74, "PBEsol": 4.42, "LDA": 4.01, "HSE06": 3.66, "methods_agree_on_the_sign": "yes"}, "the wurtzite phase's thickness coupling kt², in %": {"r²SCAN+rVV10": 3.1, "r²SCAN": 3.7, "PBEsol": 5.1, "LDA": 4.5, "HSE06": 4.0, "methods_agree_on_the_sign": "yes"}, "the wurtzite phase's C33, in GPa": {"r²SCAN+rVV10": -78, "r²SCAN": -77, "PBEsol": -79, "LDA": -89, "HSE06": -72, "methods_agree_on_the_sign": "yes"}}, "r²SCAN+rVV10_structure_of_the_wurtzite_phase": {"cell_A": [[10.183, 0.0, 0.0], [0.0, 11.758, 0.0], [0.0, 0.0, 10.704]], "fractional_positions": {"Zn": "0.0093 0.0139 0.9937; 0.1601 0.2522 0.0063; 0.9909 0.1604 0.2463; 0.1656 0.4136 0.2318; 0.9863 0.0044 0.4999; 0.1272 0.2585 0.4944; 0.9799 0.1711 0.7478; 0.1533 0.4109 0.7561; 0.0025 0.4985 0.9901; 0.0051 0.6815 0.2562; 0.1538 0.9324 0.2707; 0.9836 0.5013 0.5044; 0.1512 0.7561 0.5070; 0.9801 0.6586 0.7343; 0.1532 0.9183 0.7384; 0.3163 0.1872 0.2711; 0.5186 0.4091 0.2801; 0.5118 0.2420 0.4804; 0.3319 0.4950 0.0035; 0.4945 0.7474 0.9915; 0.5126 0.9277 0.2696; 0.5100 0.7458 0.5080; 0.5135 0.9076 0.7395; 0.8341 0.2488 0.9869; 0.6803 0.1523 0.2711; 0.6844 0.9902 0.5090; 0.8283 0.2507 0.5093; 0.6696 0.1548 0.7346; 0.8461 0.4174 0.7556; 0.6696 0.5043 0.9914; 0.8317 0.7449 0.9887; 0.8467 0.9195 0.2511; 0.6843 0.5097 0.5146; 0.8311 0.7505 0.4993; 0.6834 0.6726 0.7576; 0.8542 0.9106 0.7419", "Sr": "0.1205 0.7638 0.9877; 0.3451 0.9905 0.0335; 0.5198 0.2767 0.0438; 0.3415 0.0115 0.4891; 0.3050 0.1535 0.7580; 0.5238 0.3950 0.7279; 0.3243 0.6680 0.2390; 0.3094 0.4740 0.4815; 0.3307 0.6684 0.7449; 0.6951 0.9941 0.9868; 0.8629 0.4087 0.2447; 0.6669 0.6760 0.2305", "O": "0.0016 0.0051 0.1822; 0.1498 0.2484 0.1926; 0.9807 0.1626 0.4329; 0.1031 0.4063 0.4069; 0.9974 0.0128 0.6844; 0.1231 0.2612 0.6787; 0.9992 0.1739 0.9356; 0.1651 0.4150 0.9457; 0.0411 0.5324 0.1695; 0.1478 0.7817 0.2054; 0.9933 0.6633 0.4410; 0.1382 0.9145 0.4513; 0.0019 0.4983 0.6876; 0.1282 0.7582 0.6941; 0.9574 0.6407 0.9144; 0.1625 0.9515 0.9171; 0.3306 0.0155 0.2560; 0.5072 0.2378 0.2643; 0.3108 0.2192 0.4524; 0.5322 0.4133 0.4645; 0.3351 0.9584 0.6997; 0.5053 0.2018 0.6601; 0.3294 0.1853 0.9743; 0.4996 0.4488 0.9375; 0.3473 0.4612 0.2029; 0.4883 0.7927 0.1710; 0.3281 0.6838 0.4746; 0.5341 0.9025 0.4472; 0.3144 0.4736 0.6970; 0.5327 0.7480 0.6886; 0.3285 0.6614 0.9816; 0.5104 0.8963 0.9200; 0.6757 0.9963 0.2094; 0.8246 0.2205 0.1729; 0.6815 0.1524 0.4537; 0.8267 0.4119 0.4620; 0.6852 0.9893 0.6980; 0.8228 0.2569 0.6942; 0.6750 0.1833 0.9159; 0.8348 0.4144 0.9492; 0.6536 0.4774 0.1773; 0.8615 0.7663 0.1722; 0.6715 0.6640 0.4502; 0.8389 0.9097 0.4365; 0.7048 0.5175 0.6990; 0.8335 0.7551 0.6825; 0.6651 0.6699 0.9535; 0.8854 0.8952 0.9251"}}, "notes_on_the_results": {"doubts": ["The wurtzite phase's softest strain has a modulus of 18 GPa in r²SCAN+rVV10, 21 GPa in r²SCAN, 21 GPa in PBEsol, 20 GPa in LDA and 27 GPa in HSE06, so the constants d that involve it are uncertain."]}, "run_times": ["one phase's search with PET-MAD, and its r²SCAN+rVV10 relaxations in our DFT code, 2 runs (96 atoms): 279 to 378 s each on 8 vCPUs (Intel Xeon).", "r²SCAN+rVV10 relaxations and responses to fields and strains, for 1 phase, in our DFT code (96 atoms): 6,412 s on 16 vCPUs (Intel Xeon 6975P-C).", "the phases relaxed again in r²SCAN, in our DFT code, with steps from PET-MAD (96 atoms): 113 s on 8 vCPUs (Intel Xeon).", "r²SCAN relaxations and responses to fields and strains, for 1 phase, in our DFT code (96 atoms): 6,345 s on 16 vCPUs (Intel Xeon).", "the phases relaxed again in PBEsol, in our DFT code, with steps from PET-MAD (96 atoms): 74 s on 8 vCPUs (Intel Xeon).", "PBEsol relaxations and responses to fields and strains, for 1 phase, in our DFT code (96 atoms): 2,756 s on 16 vCPUs (AMD EPYC).", "the phases relaxed again in LDA, in our DFT code, with steps from PET-MAD (96 atoms): 169 s on 8 vCPUs (Intel Xeon).", "LDA relaxations and responses to fields and strains, for 1 phase, in our DFT code (96 atoms): 5,686 s on 16 vCPUs (Intel Xeon).", "HSE06 relaxations and responses to fields and strains, for 1 phase, in our DFT code (96 atoms): 16,868 s on 16 vCPUs (Intel Xeon)."]}